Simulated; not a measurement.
{"series": "Ions by the loss of X from P(NEtMe)X2, in the gas", "what_changes": "the ligand X", "about": "These values are gathered from the members' own records, and the series may have further members that aren't given here. A pair of members is compared in the methods that have both. The methods disagree on it if two put it in opposite orders, each by more than any stated margin, and it's otherwise too close to tell if one is within that margin. Signs are counted likewise. A percentage is null where the mean size is within the margin. Agreement between methods doesn't show that they're right.", "quantities": [{"quantity": "the threshold at 0 K of dissociative attachment, with the electron on what is lost, in eV", "methods_and_checks": ["A threshold is the least energy that an electron has to bring for the parts at rest, with no barrier or resonance calculated, and a negative one means that the step gives out energy. Single points in PySCF, in a triple-zeta basis with diffuse functions (quadruple zeta for CCSD(T)), on ωB97X-D3(BJ) structures, with a shared spin–orbit shift and, unless the value is vertical, zero-point energy. A member may never have been made. Each ion has the lowest form that any start reached. Other isomers weren't searched for, and may lie lower. Thresholds of attachment aren't checked against measurements."], "members": [{"member": "e⁻ + PH2(NEtMe) → PH(NEtMe) + H⁻ (X = H)", "ωB97M-V": 2.37, "PBE0-D3(BJ)": 2.4, "r²SCAN-D4": 2.29, "B2GP-PLYP-D3(BJ)": 2.52, "CCSD(T)": 2.4}, {"member": "e⁻ + PMe2(NEtMe) → PMe(NEtMe) + CH3⁻ (X = Me)", "ωB97M-V": 2.94, "PBE0-D3(BJ)": 2.93, "r²SCAN-D4": 2.78, "B2GP-PLYP-D3(BJ)": 2.9, "CCSD(T)": 2.89}, {"member": "e⁻ + PCl2(NEtMe) → PCl(NEtMe) + Cl⁻ (X = Cl)", "ωB97M-V": -0.02, "PBE0-D3(BJ)": -0.04, "r²SCAN-D4": -0.12, "B2GP-PLYP-D3(BJ)": -0.08, "CCSD(T)": -0.04}], "agreement": {"margin": 0.05, "all methods": {"on_each_member's_sign": {"agree": 2, "disagree": 0, "too_close_to_tell": 1}, "on_each_pair's_order": {"agree": 3, "disagree": 0}}, "PBE0-D3(BJ) against ωB97M-V": {"on_each_member's_sign": {"agree": 2, "disagree": 0, "too_close_to_tell": 1}, "on_each_pair's_order": {"agree": 3, "disagree": 0}, "mean_difference": 0.0, "mean_absolute_difference_as_percent_of_the_mean_size": 1.1, "mean_absolute_difference_in_changes_between_members_as_percent_of_their_mean_size": 1.7}, "r²SCAN-D4 against ωB97M-V": {"on_each_member's_sign": {"agree": 2, "disagree": 0, "too_close_to_tell": 1}, "on_each_pair's_order": {"agree": 3, "disagree": 0}, "mean_difference": -0.113, "mean_absolute_difference_as_percent_of_the_mean_size": 6.4, "mean_absolute_difference_in_changes_between_members_as_percent_of_their_mean_size": 2.7}, "B2GP-PLYP-D3(BJ) against ωB97M-V": {"on_each_member's_sign": {"agree": 2, "disagree": 0, "too_close_to_tell": 1}, "on_each_pair's_order": {"agree": 3, "disagree": 0}, "mean_difference": 0.0167, "mean_absolute_difference_as_percent_of_the_mean_size": 4.7, "mean_absolute_difference_in_changes_between_members_as_percent_of_their_mean_size": 7.1}, "CCSD(T) against ωB97M-V": {"on_each_member's_sign": {"agree": 2, "disagree": 0, "too_close_to_tell": 1}, "on_each_pair's_order": {"agree": 3, "disagree": 0}, "mean_difference": -0.0133, "mean_absolute_difference_as_percent_of_the_mean_size": 1.9, "mean_absolute_difference_in_changes_between_members_as_percent_of_their_mean_size": 2.7}}}, {"quantity": "the threshold at 0 K of dissociative ionisation, in eV", "methods_and_checks": ["A threshold is the least energy that an electron has to bring for the parts at rest, with no barrier or resonance calculated, and a negative one means that the step gives out energy. Single points in PySCF, in a triple-zeta basis with diffuse functions (quadruple zeta for CCSD(T)), on ωB97X-D3(BJ) structures, with a shared spin–orbit shift and, unless the value is vertical, zero-point energy. A member may never have been made. Each ion has the lowest form that any start reached. Other isomers weren't searched for, and may lie lower. The check that follows covers only the members that are marked as within it. On 16 measured thresholds of dissociative ionisation (of halomethanes, three hydrides and three carbonyls), ωB97M-V is off by a mean of 0.25 eV (2.1%), which passes the limit of 3% that was set beforehand, as do its trends."], "members": [{"member": "e⁻ + PH2(NEtMe) → PH(NEtMe)⁺ + H + 2 e⁻ (X = H)", "ωB97M-V": 9.66, "PBE0-D3(BJ)": 9.66, "r²SCAN-D4": 9.65, "B2GP-PLYP-D3(BJ)": 9.56, "CCSD(T)": 9.65}, {"member": "e⁻ + PMe2(NEtMe) → PMe(NEtMe)⁺ + CH3 + 2 e⁻ (X = Me)", "ωB97M-V": 9.04, "PBE0-D3(BJ)": 9.06, "r²SCAN-D4": 8.85, "B2GP-PLYP-D3(BJ)": 8.92, "CCSD(T)": 9.02}, {"member": "e⁻ + PCl2(NEtMe) → PCl(NEtMe)⁺ + Cl + 2 e⁻ (X = Cl)", "ωB97M-V": 10.02, "PBE0-D3(BJ)": 10.08, "r²SCAN-D4": 10.03, "B2GP-PLYP-D3(BJ)": 9.89, "CCSD(T)": 9.94}], "agreement": {"margin": 0.05, "all methods": {"on_each_member's_sign": {"agree": 3, "disagree": 0}, "on_each_pair's_order": {"agree": 3, "disagree": 0}}, "PBE0-D3(BJ) against ωB97M-V": {"on_each_member's_sign": {"agree": 3, "disagree": 0}, "on_each_pair's_order": {"agree": 3, "disagree": 0}, "mean_difference": 0.0267, "mean_absolute_difference_as_percent_of_the_mean_size": 0.3, "mean_absolute_difference_in_changes_between_members_as_percent_of_their_mean_size": 6.1}, "r²SCAN-D4 against ωB97M-V": {"on_each_member's_sign": {"agree": 3, "disagree": 0}, "on_each_pair's_order": {"agree": 3, "disagree": 0}, "mean_difference": -0.0633, "mean_absolute_difference_as_percent_of_the_mean_size": 0.7, "mean_absolute_difference_in_changes_between_members_as_percent_of_their_mean_size": 20.4}, "B2GP-PLYP-D3(BJ) against ωB97M-V": {"on_each_member's_sign": {"agree": 3, "disagree": 0}, "on_each_pair's_order": {"agree": 3, "disagree": 0}, "mean_difference": -0.117, "mean_absolute_difference_as_percent_of_the_mean_size": 1.2, "mean_absolute_difference_in_changes_between_members_as_percent_of_their_mean_size": 3.1}, "CCSD(T) against ωB97M-V": {"on_each_member's_sign": {"agree": 3, "disagree": 0}, "on_each_pair's_order": {"agree": 3, "disagree": 0}, "mean_difference": -0.0367, "mean_absolute_difference_as_percent_of_the_mean_size": 0.4, "mean_absolute_difference_in_changes_between_members_as_percent_of_their_mean_size": 7.1}}}, {"quantity": "the threshold at 0 K of dissociative attachment, with the electron on what remains, in eV", "methods_and_checks": ["A threshold is the least energy that an electron has to bring for the parts at rest, with no barrier or resonance calculated, and a negative one means that the step gives out energy. Single points in PySCF, in a triple-zeta basis with diffuse functions (quadruple zeta for CCSD(T)), on ωB97X-D3(BJ) structures, with a shared spin–orbit shift and, unless the value is vertical, zero-point energy. A member may never have been made. Each ion has the lowest form that any start reached. Other isomers weren't searched for, and may lie lower. Thresholds of attachment aren't checked against measurements."], "members": [{"member": "e⁻ + PH2(NEtMe) → PH(NEtMe)⁻ + H (X = H)", "ωB97M-V": 2.39, "PBE0-D3(BJ)": 2.34, "r²SCAN-D4": 2.33, "B2GP-PLYP-D3(BJ)": 2.38, "CCSD(T)": 2.34}, {"member": "e⁻ + PMe2(NEtMe) → PMe(NEtMe)⁻ + CH3 (X = Me)", "ωB97M-V": 2.49, "PBE0-D3(BJ)": 2.47, "r²SCAN-D4": 2.26, "B2GP-PLYP-D3(BJ)": 2.43, "CCSD(T)": 2.39}, {"member": "e⁻ + PCl2(NEtMe) → PCl(NEtMe)⁻ + Cl (X = Cl)", "ωB97M-V": 2.29, "PBE0-D3(BJ)": 2.35, "r²SCAN-D4": 2.35, "B2GP-PLYP-D3(BJ)": 2.25, "CCSD(T)": 2.19}], "agreement": {"margin": 0.05, "all methods": {"on_each_member's_sign": {"agree": 3, "disagree": 0}, "on_each_pair's_order": {"agree": 0, "disagree": 2, "too_close_to_tell": 1}}, "PBE0-D3(BJ) against ωB97M-V": {"on_each_member's_sign": {"agree": 3, "disagree": 0}, "on_each_pair's_order": {"agree": 2, "disagree": 0, "too_close_to_tell": 1}, "mean_difference": -0.00333, "mean_absolute_difference_as_percent_of_the_mean_size": 1.8, "mean_absolute_difference_in_changes_between_members_as_percent_of_their_mean_size": 55.0}, "r²SCAN-D4 against ωB97M-V": {"on_each_member's_sign": {"agree": 3, "disagree": 0}, "on_each_pair's_order": {"agree": 0, "disagree": 2, "too_close_to_tell": 1}, "mean_difference": -0.0767, "mean_absolute_difference_as_percent_of_the_mean_size": 4.9, "mean_absolute_difference_in_changes_between_members_as_percent_of_their_mean_size": 145.0}, "B2GP-PLYP-D3(BJ) against ωB97M-V": {"on_each_member's_sign": {"agree": 3, "disagree": 0}, "on_each_pair's_order": {"agree": 2, "disagree": 0, "too_close_to_tell": 1}, "mean_difference": -0.0367, "mean_absolute_difference_as_percent_of_the_mean_size": 1.5, "mean_absolute_difference_in_changes_between_members_as_percent_of_their_mean_size": 25.0}, "CCSD(T) against ωB97M-V": {"on_each_member's_sign": {"agree": 3, "disagree": 0}, "on_each_pair's_order": {"agree": 2, "disagree": 0, "too_close_to_tell": 1}, "mean_difference": -0.0833, "mean_absolute_difference_as_percent_of_the_mean_size": 3.5, "mean_absolute_difference_in_changes_between_members_as_percent_of_their_mean_size": 25.0}}}]}